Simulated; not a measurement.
{"formula": "Ag3Ni3PtO8", "space_group": "C2/m", "property": "Bader charges", "method": {"name": "r²SCAN+U (U = 2.4 eV on Ni), with Bader's analysis of the density", "program": "our DFT code", "known_error": "In our tests on over 100 crystals, our DFT code's and VASP's mean charges of an element differed by 0.01 e in the median, and by about 0.3 e at most, in perchlorates, where our DFT code's match a calculation with all the electrons."}, "notes": ["Sites are numbered by element in the order of the structure's list, and are given only where an element's atoms differ by 0.05 e or more.", "A Bader charge is not an oxidation state: in a salt it's usually smaller, and in an alloy it also counts how the atoms share the space.", "Our own script averages the atoms' charges, and gives any maximum of the density on a bond between two like atoms of a non-metal or metalloid to those atoms.", "Electrons between the atoms, as in an electride, count as an atom's unless the density has a maximum there.", "The values leave out spin–orbit coupling.", "The remaining notes are on the crystal's structure and ground state.", "r²SCAN+U can choose the wrong magnetic order, or give one to a crystal that really has none."], "caution": "The crystal's structure or ground state is in some doubt; see the notes after the results.", "values": {"mean_charges_e": {"Ag": 0.61, "Ni": 1.42, "Pt": 1.68, "O": -0.97}, "charges_of_unlike_sites_e": {"O1": -0.99, "O2": -0.91, "O3": -0.99}, "mean_basin_volumes_Å3": {"Ag": 20.6, "Ni": 7.9, "Pt": 11.9, "O": 11.4}}, "structure": {"cell": {"a": 10.403, "b": 5.886, "c": 7.26, "beta": 122.01}, "sites": [["Ag", "2a", 0, 0, 0], ["Ag", "4e", 0.25, 0.25, 0], ["Ni", "2c", 0, 0, 0.5], ["Ni", "4f", 0.25, 0.25, 0.5], ["Pt", "2d", 0, 0.5, 0.5], ["O", "4i", 0.1113, 0, 0.3429], ["O", "4i", 0.3882, 0, 0.6524], ["O", "8j", 0.1429, 0.2487, 0.67]], "relaxed_in": "r²SCAN+U (U = 2.4 eV on Ni)", "starting_structure": "a calculated one from the Alexandria database"}, "ground_state": {"method": "r²SCAN+U", "program": "our DFT code", "energy_above_hull_meV_per_atom": 44, "magnetic_order": "ferromagnetic"}, "notes_on_the_results": {"notes": ["The remaining notes are on the crystal's structure and ground state.", "The crystal comes out as a metal with its U, which suits insulators: a U favours moments, and an order of charges or orbitals that would open a gap can be missed."]}, "run_times": {"this_property": ["Our DFT code, r²SCAN+U single point with Bader charges (15 atoms, 576 k-points, spin-polarised): 1.8 min on 16 vCPUs (AMD EPYC)."]}}